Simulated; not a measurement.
{"material": "amorphous Ta₃₂Zr₃₁Hf₂₅Si₁₂ oxide", "nominal_atomic_percent": {"Hf": 7.91, "O": 68.35, "Si": 3.8, "Ta": 10.13, "Zr": 9.81}, "how_its_cells_were_made": "The learned potential PET-MAD-S 1.6 cooled 6 melts of about 100 atoms (starting temperature 4200 to 4400 K) at 93 to 98 K/ps, with its pressure corrected to DFT's, to 45% of their starting temperature, and then to 300 K in a few ps. VASP, in r²SCAN+rVV10 without spin, then relaxed each glass's atoms and volume at 0 K. Springs kept the hot anions from pairing. So fast a quench leaves more disorder than a real glass has, and the composition may really crystallise or unmix.", "cell": "Number 5 of 6. One cell's values scatter about the glass's.", "atoms_in_the_cell": {"Hf": 8, "O": 67, "Si": 4, "Ta": 10, "Zr": 9}, "structure": {"method": "A learned potential's quench, last relaxed in r²SCAN+rVV10 by our DFT code.", "cubic_cell_side_angstrom": 11.042, "positions_angstrom": {"Hf": [[10.88, 3.57, 4.11], [3.55, 8.7, 8.93], [6.22, 9.9, 7.55], [4.72, 3.58, 8.67], [8.34, 4.82, 0.46], [7.74, 2.51, 3.43], [0.19, 5.74, 1.82], [9.32, 8.6, 6.16]], "O": [[6.67, 2.66, 5.13], [6.41, 10.95, 5.92], [4.84, 4.03, 10.95], [6.37, 9.32, 3.92], [5.8, 2.11, 9.48], [7.46, 3.04, 0.02], [5.57, 5.47, 9.09], [7.43, 5.2, 5.12], [1.86, 8.89, 7.66], [3.97, 1.31, 0.33], [3.44, 6.86, 3.11], [9.19, 6.63, 1.37], [2.09, 9.7, 1.07], [0.93, 7.64, 2.15], [2.09, 10.98, 6.16], [4.21, 10.39, 7.86], [5.15, 6.9, 5.52], [9.15, 3.02, 4.98], [3.99, 2.02, 7.51], [3.06, 4.23, 6.38], [1.42, 10.02, 3.94], [4.02, 1.32, 4.79], [4.56, 9.44, 10.54], [7.35, 8.28, 6.87], [9.89, 7.03, 7.69], [9.19, 5.46, 9.81], [0.13, 8.51, 5.4], [5.91, 2.54, 2.37], [9.49, 9.14, 2.02], [5.41, 8.15, 8.31], [7.53, 8.6, 0.37], [10.13, 8.33, 10.62], [0.22, 0.29, 1.19], [7.9, 4.35, 2.44], [4.2, 4.26, 4.05], [10.02, 4.27, 7.48], [1.34, 2.11, 7.75], [0.76, 4.57, 5.54], [3.38, 6.73, 8.39], [1.8, 5.82, 0.56], [8.05, 2.32, 8.05], [10.37, 4.08, 0.77], [6.71, 5.92, 0.39], [4.13, 6.59, 11.0], [10.18, 9.55, 7.84], [2.3, 7.01, 5.63], [2.23, 0.06, 9.58], [10.03, 5.3, 3.43], [9.83, 2.25, 2.56], [1.13, 2.02, 4.43], [2.6, 0.87, 2.38], [3.69, 9.13, 4.8], [7.47, 0.57, 3.4], [1.36, 4.61, 3.0], [1.99, 7.95, 10.15], [5.77, 4.09, 7.03], [9.42, 1.47, 10.48], [6.6, 0.6, 0.41], [8.86, 7.42, 4.57], [4.61, 8.78, 2.02], [6.44, 6.85, 3.09], [8.72, 10.16, 5.14], [7.32, 10.77, 8.95], [7.86, 5.49, 7.61], [1.31, 2.24, 0.2], [0.79, 5.8, 8.74], [2.79, 4.14, 9.1]], "Si": [[7.25, 10.53, 4.58], [5.36, 5.6, 10.71], [9.04, 8.19, 0.78], [9.38, 5.57, 8.23]], "Ta": [[1.93, 8.81, 5.7], [2.37, 0.7, 4.22], [2.23, 0.56, 0.48], [2.35, 5.93, 9.74], [2.66, 0.72, 7.79], [7.66, 1.45, 9.6], [4.99, 7.95, 3.9], [8.06, 6.06, 3.64], [5.59, 2.29, 0.61], [10.53, 2.11, 0.8]], "Zr": [[1.22, 4.07, 7.43], [7.93, 3.68, 6.49], [2.62, 5.33, 4.55], [2.91, 7.75, 1.28], [0.06, 8.26, 8.85], [6.11, 6.58, 7.22], [4.68, 3.07, 5.48], [5.95, 9.7, 0.78], [0.34, 9.58, 2.3]]}}, "density": {"method": "The volume that VASP's r²SCAN+rVV10 gave after the learned potential's quench.", "known_error": "It was 4% from the measured density (root mean square) in 45 oxide glasses and dense films.", "g_per_cm3": 6.47}, "thermal_conductivity": {"method": "Calculated by the harmonic theory of Allen and Feldman, in r²SCAN+rVV10 without spin, by our plane-wave PAW DFT code. That relaxed the cell's atoms again at its volume, to 0.003 eV/Å, and found its force constants by perturbation theory, at 500 eV and Γ. They were interpolated to 4×4×4 wavevectors, with the long-ranged forces of the Born charges. A mode's diffusivity sums its couplings to the others by the heat flux, and we gave that sum's delta function a Gaussian's standard deviation of 1.2 meV, which is four spacings of the lower half of the modes. The modes have Bose–Einstein statistics, and the structure is frozen at every temperature. Anharmonicity, the long free paths of sound waves, any electrons' heat and a film's interfaces are left out.", "known_error": "It usually reads low, and it failed its check on films. For about 55 bulk oxide glasses at room temperature, it gave a median 0.8 of the measured value, and 0.65 to 1.1 for eight in ten. About a quarter of those were measured as diffusivities, which we multiplied by our own heat capacities. For 19 oxide and nitride films the median was 0.8 too, but that range was 0.5 to 1.6, and it predicted the changes between one laboratory's films no better than assuming none. In–Zn and In–Ga–Zn oxides read 0.45 to 0.75, and no oxide of Hf or Zr could be checked. Other temperatures are nearly unchecked, and the cold values can be much lower still, as Si₃N₄'s was at 100 K.", "cautions": ["Some of these results are doubtful; see the notes after them."], "at_300_k_w_per_m_k": 0.733, "along_x_y_and_z_at_300_k_w_per_m_k": [0.776, 0.692, 0.732], "by_temperature_w_per_m_k": {"100 K": 0.382, "150 K": 0.513, "200 K": 0.609, "250 K": 0.681, "300 K": 0.733, "400 K": 0.802, "500 K": 0.842, "600 K": 0.867}, "notes_on_the_results": {"cautions": ["In this cell, some interpolated modes away from Γ are imaginary, and are left out."]}}, "dielectric_response": {"method": "Perturbation theory in r²SCAN+rVV10 by our DFT code, on a shifted 2×2×2 mesh, with the ions' part from the harmonic modes at Γ. One soft mode can dominate that part in a cell.", "known_error": "These weren't themselves checked against measurements. In 356 oxide cells both constants were a median 2% above those of a method in VASP, whose static constant erred by about 25% against measured oxides. That one was 1.6 to 1.8 times too high for five of nine films with much La or Zr, and only 0.4 to 0.6 of the four highest measured constants, those of Nb₂O₅, SrTa₂O₆, LaLuO₃ and a bismuth borate.", "electronic_dielectric_constant": 3.96, "static_dielectric_constant": 16.3, "mean_born_charges_e": {"Hf": 5.09, "O": -2.4, "Si": 3.83, "Ta": 5.97, "Zr": 4.98}}, "run_times": ["r²SCAN+rVV10 relaxation, perturbation theory with a field and Allen–Feldman sums in our DFT code (98 atoms): 613 s on 16 vCPUs (AMD EPYC)."]}